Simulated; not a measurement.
{"property": "migration barrier of a dopant or an impurity", "host": "GeO2", "host_structure": "α-quartz", "guest": "Cr", "defect": "interstitial Cr", "charge": 2, "unpaired_electrons": 4, "choice_of_charge": "A rough first look in r²SCAN tried the charges +3, +2, +1 and 0. This one was taken as the lowest of those over part of the gap. It needn't be the stable one at a given Fermi level.", "definition": "The highest point of the lowest path that was found on which the guest can travel without end in at least one direction, counted from the defect's lowest form (a form is a relaxed local minimum), at a fixed charge and spin. As for diffusion in equilibrium, the path needn't pass through that form, though a guest that starts there has to get out of it first. The guest may take a host atom's site while that atom stays beside it (within 3.3 Å for the lowest form, unless the path has a lower one, and about 4.7 Å on the way, or 0.3 Å more in the larger cell). It leaves out the energy to form the defect, and any trapping at others.", "method": "Plane-wave PAW DFT in our DFT code, on the host's r²SCAN lattice, with the supercell fixed and all atoms free. Forms were relaxed from many starts and joined by climbing-image elastic bands, in r²SCAN at 420 eV, in 72 sites with one mean-value k-point. The search then went on from its low forms and hops in 243 sites with the Γ point. In all it took 114 relaxations and 83 bands in r²SCAN. r²SCAN's barrier is from single points on the deciding structures, at 520 eV with one mean-value k-point. HSE06's adds to each of those the change from r²SCAN to HSE06 in the 72-site cell, where both relaxed the forms and the bands. HSE06 had no search of its own. The number of unpaired electrons was held, and a path on which it changes could be lower. A charged cell has a uniform background, and no correction, which would nearly cancel in a barrier. There is no zero-point, thermal, spin–orbit or added dispersion term.", "known_errors": "Against measured barriers of interstitials, r²SCAN missed 13 in covalent semiconductors, mostly silicon, by 0.11 eV on average (at worst 0.75 too low); 5 of H, Li and He in TiO₂, SnO₂ and In₂O₃ by 0.42 eV on average (at worst 1.15 too low); and 10 loosely measured ones, most in nitrides, by 0.43 eV on average (at worst 1.15 too low). HSE06 did about as well. None was of a halogen or in HfO₂, ZrO₂ or Al₂O₃, and a measured barrier can include trapping or be along a harder direction. The search can miss a lower form or path. A second one, with other random starts and twice the effort, moved 3 of 97 barriers by over 0.1 eV. VASP, on the same structures, came within 0.02 eV of 18 r²SCAN barriers of closed-shell defects in hosts with a gap, on average, and 0.11 at worst.", "migration_barrier_eV": {"r2SCAN": 0.4, "HSE06": 0.38}, "r2SCAN_barrier_is_for_travel": "along [0 0 1]", "directions": {"about": "These are r²SCAN's as relaxed, and those by extent count from form A. Directions and planes are in the conventional cell, and stand for their equivalents, which together may span more dimensions than one path does. All but the lowest had a lighter search, and so are upper bounds.", "r2SCAN_barriers_by_extent_of_travel_eV": {"along [0 0 1]": 0.4, "in all three dimensions": 1.24}}, "path": {"about": "Structures and energies here are r²SCAN's as relaxed, before the final single points, and energies count from form A. A letter stands for all of a form's copies by symmetry, and a hop may be taken either way. Up to five of the lowest forms are listed, with those on the path. Other atoms than those named may lie well off their sites.", "forms": {"A": {"r2SCAN_energy_eV": 0.0, "is": "Cr between the sites. Nearest to the guest are 2 O at 1.99 Å and 2 O at 2.20 Å."}, "B": {"r2SCAN_energy_eV": 0.17, "is": "Cr between the sites. Nearest to the guest are 5 O at 2.02 to 2.28 Å."}, "C": {"r2SCAN_energy_eV": 0.26, "is": "Cr between the sites. Nearest to the guest are 5 O at 2.01 to 2.24 Å."}, "D": {"r2SCAN_energy_eV": 0.28, "is": "Cr between the sites. Nearest to the guest are 5 O at 1.95 to 2.28 Å."}, "E": {"r2SCAN_energy_eV": 0.88, "is": "Cr between the sites. Nearest to the guest are 4 O at 1.96 to 2.07 Å."}}, "hops": [{"hop": 1, "between": ["A", "A"], "largest_moves": "Cr by 2.1 Å", "r2SCAN_energies_along_it_eV": [0.0, 0.18, 0.31, 0.4, 0.32, 0.26, 0.11, 0.0], "is_the_highest": true, "its_moments_or_occupations_change_on_the_way": true}], "a_sequence_of_hops_that_repeats": [1], "at_the_highest_saddle": "Nearest to the guest are 4 O at 2.04 Å."}, "r2SCAN_as_relaxed_by_sites_in_the_supercell_eV": {"72": 0.34, "243": 0.4, "72, for the larger cell's form and saddle": 0.34}, "structures": {"about": "The cells are the host's r²SCAN ones. The atoms are those within 4.5 Å of the guest, in Å from it, as r²SCAN relaxed them. The saddle needn't lie beside the lowest form.", "space_group": "P3_121 (152)", "conventional_cell_ang": [[4.986, 0.0, 0.0], [-2.493, 4.318, 0.0], [0.0, 0.0, 5.677]], "supercell_ang": [[-7.48, 12.955, 0.0], [-7.48, -12.955, 0.0], [0.0, 8.637, 17.032]], "lowest_form": ["Cr 0.00 0.00 0.00", "O -0.08 1.93 -0.48", "O -0.08 -1.93 0.48", "O 0.58 1.03 1.85", "O 0.58 -1.04 -1.85", "O -2.17 -0.53 1.46", "O -2.17 0.53 -1.46", "Ge 0.88 2.56 0.93", "Ge 0.88 -2.56 -0.93", "Ge -1.79 -2.19 1.03", "Ge -1.79 2.19 -1.03", "O 2.64 0.51 -1.39", "O 2.64 -0.51 1.39", "Ge 1.68 -0.07 2.78", "Ge 1.68 0.07 -2.78", "O 0.63 -1.34 3.32", "O 0.63 1.34 -3.32", "O 2.51 2.73 0.41", "O 2.51 -2.73 -0.41", "O -2.54 2.70 0.44", "O -2.54 -2.70 -0.44", "Ge 3.38 2.04 -0.96", "Ge 3.38 -2.04 0.96", "Ge -3.23 -0.04 2.82", "Ge -3.23 0.04 -2.82", "O 0.25 4.00 1.59", "O 0.25 -4.00 -1.59", "O -1.90 -3.19 2.41", "O -1.90 3.19 -2.41"], "highest_saddle": ["Cr 0.00 0.00 0.00", "O 1.13 1.15 1.25", "O 0.43 1.56 -1.25", "O 0.17 -1.93 -0.65", "O -1.75 -0.82 0.65", "Ge 1.41 2.45 0.00", "Ge -1.42 -2.47 0.00", "O 1.12 -1.38 2.38", "O -1.76 0.28 -2.38", "Ge 2.25 -0.12 1.96", "Ge -1.23 1.89 -1.96", "O 3.09 -0.54 0.49", "O -2.02 2.41 -0.49", "Ge 1.24 -2.57 -1.96", "Ge -2.85 -0.21 1.96", "O 1.09 -1.38 -3.22", "O -1.74 0.26 3.22", "O 3.11 0.29 -2.35", "O -1.31 2.84 2.35", "O -2.23 -2.97 -1.42", "O -1.46 -3.41 1.42", "O 3.02 2.57 -0.56", "O 0.71 3.90 0.56", "O 2.83 -2.77 -1.31", "O -3.81 1.07 1.31", "Ge 3.76 -2.10 0.01", "Ge -3.70 2.20 -0.01", "Ge 2.17 -0.12 -3.78", "Ge -1.19 1.82 3.78"]}, "warnings_in_any_run_including_those_set_aside": {"cutoff_below_recommended": "The cutoff of 420 eV is below the recommended 500 eV.", "changed_orbitals": "An atom's p, d or f electrons moved to other orbitals or atoms between two SCF runs.", "changed_spin": "The magnetic moment of an atom or the cell changed by 0.3 Bohr magnetons between two SCF runs.", "neb_electronic_states": "The barrier may be based on energies from two different electronic states.", "neb_end_point": "The first end point is at least 0.695 eV higher than another geometry on the same side of the energy maximum, so the barrier from this end point is underestimated."}, "run_times": ["a first look at one charge, with several r²SCAN relaxations side by side, in our DFT code (73 atoms): 421 s on 16 vCPUs (AMD EPYC).", "a stretch of the search, which is many r²SCAN relaxations and elastic bands, in our DFT code, 4 runs (73 to 244 atoms): 179 to 7,437 s each on 16 vCPUs (AMD EPYC).", "r²SCAN single point, in our DFT code, 4 runs (73 atoms): 16 to 27 s each on 16 vCPUs (AMD EPYC).", "r²SCAN single point, at the higher cutoff and on the finer mesh, in our DFT code, 6 runs (244 atoms): 154 to 183 s each on 16 vCPUs (AMD EPYC).", "relaxations in r²SCAN and then in HSE06, in our DFT code, 2 runs (73 atoms): 146 to 153 s each on 16 vCPUs (AMD EPYC).", "elastic bands in r²SCAN and then in HSE06, with their ends' relaxations, in our DFT code, 4 runs (73 atoms): 858 to 1,412 s each on 16 vCPUs (AMD EPYC).", "HSE06 single point, in our DFT code (73 atoms): 99 s on 16 vCPUs (AMD EPYC)."]}